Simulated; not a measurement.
{"formula": "CaMgSi", "space_group": "Pnma", "property": "point defect", "of": {"defect": "Mg on Ca's site"}, "method": {"name": "r²SCAN supercell at one k-point, searched from several starting structures in PBEsol, corrected for its size, and set against HSE06's band edges", "program": "VASP 6.6.1, with our DFT code for the band edges and the permittivity, and pydefect 0.10.1 for the correction", "known_error": "This sort of defect wasn't checked systematically, but donors' levels deeper than 0.1 eV were 0.4 eV from measured ones on average, and anion vacancies' 0.6 eV; formation energies were 0.5 eV off for Schottky and Frenkel pairs, nearly all in halides, and a like calculation of neutral oxygen vacancies was 0.8 eV off."}, "notes": ["Charges from +2 to −2 were calculated, in a supercell of 48 atoms whose images lie 11.1 Å apart. There, at one mean-value k-point, away from Γ, VASP relaxed 13 defect structures with PBEsol, and then, with r²SCAN, the best at each charge that the defect held. A relaxation stops, often at its first step in the second functional, once it is predicted to gain under 4 meV more in the first or 8 meV in the second, and that gain is counted. One that runs out of steps may have up to 50 meV left. The size correction (after Kumagai and Oba) uses a static permittivity of 24 to 28 by axis, from our DFT code's perturbation theory with r²SCAN. That functional gives this crystal a direct gap of only 0.18 eV, so the permittivity is a rough one, from a coarse k-mesh that avoids the points of high symmetry.", "An electron that might trap itself beside it wasn't sought. Places off the site weren't searched at a charge of 0, and so small an ion may lie lower at one. Only the nearest neighbours are listed, so longer bonds may be left out."], "caution": "The crystal's structure or ground state is in some doubt; see the notes after the results.", "structure": {"cell": {"a": 7.473, "b": 4.426, "c": 8.272}, "sites": [["Ca", "4c", 0.0189, 0.25, 0.1811], ["Mg", "4c", 0.1435, 0.25, 0.5639], ["Si", "4c", 0.271, 0.25, 0.8861]], "relaxed_in": "r²SCAN", "starting_structure": "a measured one from the Crystallography Open Database"}, "values": {"host_band_gap_eV": 0.29, "stable_charges": [0], "transition_levels": [], "formation_energy_with_fermi_level_at_valence_band_top_eV": {"0": 0.33}, "formation_energy_with_fermi_level_in_mid_gap_eV": 0.33, "growth_for_these_energies": {"favours_the_defect": "most", "chemical_potentials_from_elements_at_0_K_eV": {"Mg": 0.0, "Ca": -0.9}, "in_equilibrium_with": ["solid Mg₂Si from the Materials Project"]}, "opposite_growth": {"chemical_potentials_from_elements_at_0_K_eV": {"Mg": -0.09, "Ca": -0.21}, "in_equilibrium_with": ["solid Ca₂Si from the Materials Project"], "adds_to_formation_energy_eV": 0.78}}, "ground_state": {"method": "r²SCAN", "program": "our DFT code", "energy_above_hull_meV_per_atom": 0, "magnetic_order": "none"}, "notes_on_the_results": {"notes": ["Aligned by the mean electrostatic potential, HSE06's valence-band top lies 0.13 eV below r²SCAN's, and its conduction-band bottom 0.01 eV above r²SCAN's, whose gap is 0.16 eV with the supercell's settings. Unless it is said below, a deep level stays put while those edges move, so its depth changes by that edge's shift.", "The defect is neutral at every Fermi level, with no level in the gap.", "At a charge of 0, it has 5 Si at 2.88 to 3.20 Å, 6 Mg at 3.34 to 3.42 Å and 2 Ca at 3.60 Å, where Ca had 5 Si at 3.08 to 3.20 Å, 6 Mg at 3.29 to 3.49 Å and 2 Ca at 3.74 Å.", "The remaining notes are on the crystal's structure and ground state.", "Learned potentials relaxed some other structures of this formula and put them higher, and DFT didn't calculate them, so one may still be lower.", "In r²SCAN, a gap as narrow as this crystal's is often half the real one, or less."]}, "run_times": {"this_property": ["Our DFT code, r²SCAN single point (12 atoms, 45 k-points): 5 s on 4 vCPUs (AMD EPYC).", "Our DFT code, HSE06 single point with band energies, 3 runs (12 atoms, 54 k-points): from 68 s (bands at 2 k-points) to 87 s (bands at 4 k-points) on 16 vCPUs (AMD EPYC), summing to 3.8 min.", "Our DFT code, r²SCAN single point with band energies (12 atoms, 72 k-points, bands at 4 k-points): 8 s on 4 vCPUs (AMD EPYC).", "Our DFT code, r²SCAN DFPT permittivity and Born charges with their ground state (12 atoms, 45 k-points): 84 s on 16 vCPUs (AMD EPYC).", "Our DFT code, r²SCAN DFPT Γ-point phonons with their ground state (12 atoms, 45 k-points): 5.2 min on 16 vCPUs (AMD EPYC).", "pydefect, finite-size charge corrections, 12 runs: 2 to 4 s each on 4 vCPUs, summing to 33 s.", "Its runs, timed or not, include those on the perfect crystal, and any on an element, but not those behind its hull of competing phases."]}}